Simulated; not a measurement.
{"formula": "Zr2CS", "space_group": "P6_3/mmc", "property": "Seebeck coefficient against doping and temperature", "of": {"carriers": "holes"}, "method": {"name": "Boltzmann equation at a constant relaxation time, on r²SCAN's bands with spin–orbit coupling", "program": "The DFT code and BoltzTraP2 26.3.1", "known_error": "In our tests on six undoped semimetals at 300 K, it had the wrong sign in four, and missed the measured coefficients by 9 to 177 μV/K. In later tests with the DFT code on ScAs and WSi₂, whose bands overlap by over 1 eV, it had the right signs, and missed their small coefficients by up to 7 μV/K. Our only test on a doped crystal whose bands overlap by over 0.1 eV in r²SCAN was Cu₃SbSe₄, which is really a semiconductor, and there it missed measured coefficients by up to 340 μV/K."}, "notes": ["Each mass is that of one parabolic band with as many holes and the same conductivity or Seebeck coefficient. Those are of the holes alone, and count the undoped crystal's own among them.", "The values without an axis are for grains of all orientations side by side.", "While one sign of carrier conducts, the coefficient depends on how the relaxation time changes with energy, and not on its length. The second set of values has scattering in proportion to the density of states, which in doped crystals missed measurements by more, nearly always falling short, and sometimes had the wrong sign. Among undoped semimetals it had the measured sign in CoSi, NbP, NbAs, TaAs and ScAs, but on r²SCAN's bands not in Fe₂VAl.", "Doping only moves the Fermi level in the static crystal's bands, which is crude at 10²¹ per cm³. Phonon drag and polarons are left out, and whether the crystal can be so doped or so heated isn't calculated."], "caution": "Some of these results are doubtful; see the notes after them.", "values": {"seebeck_coefficient_microvolt_per_K": null}, "structure": {"cell": {"a": 3.427, "c": 12.2}, "sites": [["Zr", "4f", "1/3", "2/3", 0.6003], ["C", "2a", 0, 0, 0], ["S", "2c", "1/3", "2/3", 0.25]], "relaxed_in": "r²SCAN", "starting_structure": "a measured one from the Crystallography Open Database"}, "ground_state": {"method": "r²SCAN", "program": "dft", "energy_above_hull_meV_per_atom": 0, "magnetic_order": "none"}, "notes_on_the_results": {"notes": ["The interpolation puts a band edge 62 meV beyond every calculated level, which is more than our check allows. So the figures are only a guide, and aren't counted as this crystal's values.", "The undoped crystal's own electrons and holes change the coefficient by 10 μV/K or more up to 10²¹ per cm³ at 300 K, up to 10²¹ at 600 K and up to 10²¹ at 900 K, and the second set's often at heavier doping and lower temperature too. Those values, of which some even have their sign reversed, hang on the overlap, and on giving electrons and holes the same relaxation time. r²SCAN can close a real gap.", "The bands have an overlap of 0.94 eV, against an overlap of 0.98 eV without spin–orbit coupling. A narrow gap or an overlap can change much with the method, and these results with it.", "Within 0.3 eV of their top, the valence bands have maxima at a point near k = (0.33, 0.33, 0.19) (4 valleys). Here k is in the reciprocal axes of the conventional cell. Valleys with a barrier of under 15 meV between them count as one.", "BoltzTraP2 interpolated the bands from 653 k-points that symmetry leaves distinct, and misses further points in and around the overlap by about 8 meV.", "If the real crystal has a gap, even HSE06 may leave it too narrow or closed, since the structure was relaxed without one, which can move the bonds that set it.", "The undoped values hang on the overlap, and the coefficient above all on the assumption that electrons and holes have the same relaxation time. At 300, 600 and 900 K the two sets disagree even in its sign, so the bands alone don't settle it.", "No doping that was calculated gives the coefficient the carriers' own sign, so they have no power factor."]}, "run_times": {"this_property": ["r²SCAN+SOC single point with band energies, 4 runs (8 atoms, 576 k-points): from 10 s (bands at 32 k-points) to 28 s (bands at 249 k-points) on 16 vCPUs (AMD EPYC), summing to 82 s.", "BoltzTraP2, band interpolation and Boltzmann transport (8 atoms, 8 bands, 653 irreducible k-points): 30 s on 4 vCPUs (AMD EPYC).", "BoltzTraP2, band interpolation and search for valleys (8 atoms, 8 bands, 653 irreducible k-points): 26 s on 4 vCPUs (AMD EPYC).", "Together these used 26 vCPU-minutes."]}}